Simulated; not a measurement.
{"formula": "NiRh3Ga", "space_group": "Cmcm", "property": "plasma frequency and Fermi velocity", "method": {"name": "r²SCAN", "program": "The DFT code and BoltzTraP2 26.3.1", "known_error": "In our tests on 28 metals, its plasma frequencies missed the measured ones by 13% in the median and were mostly too high, most of all in the magnets Fe and FeSn, at 1.7 and 2.6 times the measured."}, "notes": ["BoltzTraP2 interpolated the bands from 1836 irreducible k-points. The sums over the Fermi surface are at 300 K, without spin–orbit coupling. The plasma frequency is Drude's, unscreened. All electrons are taken to have one mean free path λ, which isn't calculated. Correlations that make electrons heavier are left out.", "These are the figures of the magnetic order that is given, and can change much with that order.", "The remaining notes are on the crystal's structure and ground state.", "r²SCAN can give a metal moments that are too large, or that the real one lacks, and can choose the wrong order."], "caution": "The crystal's structure or ground state is in some doubt; see the notes after the results.", "values": {"plasma_frequency_eV": 3.65, "rms_fermi_velocity_1e5_m_per_s": 2.63, "resistivity_times_mean_free_path_1e-16_ohm_m2": 10.8, "lowest_plasma_frequency_eV": 2.64, "highest_plasma_frequency_eV": 4.07, "resistivity_times_mean_free_path_along_best_axis_1e-16_ohm_m2": 8.61, "resistivity_times_mean_free_path_along_worst_axis_1e-16_ohm_m2": 18.4, "spin_polarisation_of_current_percent": -6}, "structure": {"cell": {"a": 3.89, "b": 17.378, "c": 3.884}, "sites": [["Ni", "4c", 0, 0.152, 0.25], ["Rh", "4c", 0, 0.5548, 0.25], ["Rh", "4c", 0, 0.7504, 0.25], ["Rh", "4c", 0, 0.9472, 0.25], ["Ga", "4c", 0, 0.3479, 0.25]], "relaxed_in": "r²SCAN", "starting_structure": "a calculated one from the Alexandria database"}, "ground_state": {"method": "r²SCAN", "program": "dft", "energy_above_hull_meV_per_atom": 68, "magnetic_order": "ferromagnetic", "kind_of_order_is_decided_in_this_method": false}, "notes_on_the_results": {"notes": ["The plasma frequency is 4.07 eV along a, 4.06 along c and 2.64 along b, with a root mean square of 3.65.", "The resistivity times λ is 8.61 × 10⁻¹⁶ Ω m² along a, 9.41 along c and 18.4 along b, with a harmonic mean of 10.8.", "The mean plasma frequency is 2.51 eV for the majority spin and 2.66 eV for the minority spin, which add in squares. In these sums the two spins have 0.51 and 0.46 states per eV and atom, with root-mean-square velocities of 2.49 and 2.78 × 10⁵ m/s. With one relaxation time, the current's spin polarisation is 6%, in favour of the minority spin.", "The remaining notes are on the crystal's structure and ground state.", "The magnetic order is undecided, since the lowest states are too close to rank with confidence."]}, "run_times": {"this_property": ["r²SCAN single point with band energies, 11 runs (10 atoms, 720 k-points, spin-polarised): from 26 s (bands at 112 k-points) to 43 s (bands at 459 k-points) on 16 vCPUs (AMD EPYC), summing to 6.3 min.", "BoltzTraP2, band interpolation and Boltzmann transport, 4 runs (10 atoms): from 6 s (25 bands, 112 irreducible k-points) to 28 s (26 bands, 1,836 irreducible k-points) on 4 vCPUs (Intel Xeon), summing to 51 s.", "Together these used 1.7 vCPU-hours."]}}